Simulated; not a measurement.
{"formula": "YScPd2", "space_group": "P4/mmm", "property": "relaxed structure and formation energy", "method": {"name": "r²SCAN", "program": "dft", "known_error": "On alloys and other crystals with few anions or none in our tests, it missed measured formation enthalpies by 0.05 eV per atom and volumes by 1.5% on average. Its competing phases and elements may have used any of our builds. Put on one zero, their energies agreed within 0.13 meV per atom in nine of ten, but about one magnetic run in fifty ended in another state."}, "notes": ["A learned potential took the relaxation's first steps, and DFT finished it. No distortion of lower symmetry was looked for, except any that an order of spins or orbitals brings, so the crystal may be unstable against one.", "The hull is built from a list of measured and predicted phases of these elements, in the same method. Most of those were relaxed by a learned potential and then loosely by DFT, which in a few left the potential's cell as it was.", "In our tests the cohesive energies of 22 transition metals missed by 0.4 eV per atom on average, and a compound carries its elements' errors in proportion.", "The states at the Fermi level are averaged over about 0.1 eV.", "The formation energy is relative to hcp Y (ferromagnetic in r²SCAN, unlike the real metal; the moments lower that metal by about 40 meV per Y atom), hcp Sc (ferromagnetic in r²SCAN, unlike the real metal; the moments lower that metal by about 40 meV per Sc atom) and fcc Pd (ferromagnetic in r²SCAN, unlike the real metal; the moments lower that metal by about 10 meV per Pd atom)."], "structure": {"cell": {"a": 4.804, "c": 3.41}, "sites": [["Y", "1a", 0, 0, 0], ["Sc", "1c", 0.5, 0.5, 0], ["Pd", "2e", 0, 0.5, 0.5]], "relaxed_in": "r²SCAN", "before_relaxation": {"source": "a calculated one from the Alexandria database", "space_group": "P4/mmm", "cell": {"a": 4.884, "c": 3.351}, "sites": [["Y", "1a", 0, 0, 0], ["Sc", "1c", 0.5, 0.5, 0], ["Pd", "2e", 0, 0.5, 0.5]]}}, "values": {"formation_energy_eV_per_atom": -0.866, "energy_above_hull_meV_per_atom": 48, "cohesive_energy_eV_per_atom": 4.95, "band_gap_eV": 0.0, "states_at_fermi_level_per_eV_per_atom": 0.61, "unenhanced_sommerfeld_coefficient_mJ_per_K2_per_mol_of_atoms": 1.44, "density_g_per_cm3": 7.32, "volume_Å3_per_atom": 19.67, "magnetic_order": "none", "dimensions_of_bonding": 3, "is_polar": false, "nearest_neighbours_Å": {"Sc–Pd": 2.95, "Y–Pd": 2.95}, "neighbours": {"Y": "8 Pd at 2.95 Å, 4 Sc at 3.40 Å and 2 Y at 3.41 Å", "Sc": "8 Pd at 2.95 Å, 4 Y at 3.40 Å and 2 Sc at 3.41 Å", "Pd": "4 Y at 2.95 Å, 4 Sc at 2.95 Å and 6 Pd (4 at 3.40 and 2 at 3.41 Å)"}, "lowest_mixture_of_other_formulas": [{"formula": "ScPd", "space_group": "Pm-3m", "share_of_atoms": 0.5, "formation_energy_eV_per_atom": -0.908, "structure_is_from": "the Materials Project"}, {"formula": "YPd", "space_group": "Cmcm", "share_of_atoms": 0.5, "formation_energy_eV_per_atom": -0.921, "structure_is_from": "the Materials Project"}], "energy_above_that_mixture_meV_per_atom": 48}, "notes_on_the_results": {"notes": ["Another structure of this formula, one built by analogy in space group Fm-3m, lies 2 meV per atom below the crystal, which counts as a tie, and has nearly the same volume.", "No lower state came from starting with parallel or opposed spins."]}, "run_times": {"relaxation_and_ground_state": ["The learned potential PET-MAD, first guess at the structure, which DFT may not use (4 atoms): 9 s on 4 vCPUs (Intel Xeon).", "r²SCAN single point, 9 runs: from 5 s (4 atoms, 175 k-points, spin-polarised) to 24 s (8 atoms, 192 k-points, spin-polarised, light settings) on 4 vCPUs, summing to 94 s.", "r²SCAN relaxation (4 atoms, 448 k-points, 5 steps): 8 s on 4 vCPUs (AMD EPYC).", "r²SCAN relaxation (4 atoms, 2,548 k-points, 5 steps): 11 s on 16 vCPUs (Intel Xeon).", "r²SCAN single point with band energies (4 atoms, 512 k-points, bands at 250 k-points): 12 s on 4 vCPUs (Intel Xeon).", "Together these used 11 vCPU-minutes."]}}